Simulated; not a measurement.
{"formula": "WFe2Ni9", "space_group": "P4/mmm", "property": "altermagnetism and spin splitting", "method": {"name": "r²SCAN", "program": "dft", "known_error": "Its classing of a given order agreed with a second analysis for all 137 antiferromagnets in our tests, so it is as sure as the calculated order and structure."}, "notes": ["These values belong to the calculated collinear order, which may well not be the real one, and another order would have others.", "The values leave out spin–orbit coupling.", "The remaining notes are on the crystal's structure and ground state.", "r²SCAN puts the magnetic metals Cr, Fe and Co too low in energy beside many of their compounds, so one that has been made can seem unstable, most of all where that element is among its competing phases.", "r²SCAN can give a metal moments that are too large, or that the real one lacks, and can choose the wrong order."], "caution": "The crystal's structure or ground state is in some doubt; see the notes after the results.", "values": {"is_altermagnet": false, "largest_spin_moment_within_a_sphere_μB": 3.25}, "structure": {"cell": {"a": 3.548, "c": 10.606}, "sites": [["W", "1a", 0, 0, 0], ["Fe", "2g", 0, 0, 0.3395], ["Ni", "1c", 0.5, 0.5, 0], ["Ni", "2e", 0, 0.5, 0.5], ["Ni", "2h", 0.5, 0.5, 0.3346], ["Ni", "4i", 0, 0.5, 0.1688]], "relaxed_in": "r²SCAN", "starting_structure": "a calculated one from the Alexandria database"}, "ground_state": {"method": "r²SCAN", "program": "dft", "energy_above_hull_meV_per_atom": 43, "magnetic_order": "antiferromagnetic", "kind_of_order_is_decided_in_this_method": false}, "notes_on_the_results": {"notes": ["In the calculated order, spins are parallel out to 6.63 Å, and opposed in 1/5 of the Ni3–Ni3 pairs at 7.10 Å and in all of the Fe–Fe pairs at 7.20 Å. That leaves out the Ni atoms with smaller moments. An element's sites are numbered as they come in the structure. The real crystal's pattern can be another.", "It isn't an altermagnet, since a translation takes one spin's atoms to the other's, which makes the two spins' bands the same at every k-point. None of the orders that were searched is one.", "The remaining notes are on the crystal's structure and ground state.", "The magnetic order is undecided, since the lowest states are too close to rank with confidence."]}}